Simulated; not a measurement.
{"formula": "BaSi7N10", "space_group": "Pc", "property": "point defect", "of": {"defect": "interstitial H"}, "method": {"name": "r²SCAN supercell at one k-point, searched from several starting structures in PBEsol, corrected for its size, and set against HSE06's band edges", "program": "VASP 6.6.1, with our DFT code for the band edges and the permittivity, and pydefect 0.10.1 for the correction", "known_error": "Hydrogen's levels were 0.07 eV from measured ones on average in eight semiconductors, though in wide gaps it came out deep where a shallow state is also seen; formation energies were 0.5 eV off for Schottky and Frenkel pairs, nearly all in halides, and a like calculation of neutral oxygen vacancies was 0.8 eV off."}, "notes": ["Charges from +1 to −1 were calculated, in a supercell of 72 atoms whose images lie 9.6 Å apart. There, at one mean-value k-point, away from Γ, VASP relaxed eleven defect structures with PBEsol, and then, with r²SCAN, the best at each charge that the defect held. A relaxation stops, often at its first step in the second functional, once it is predicted to gain under 4 meV more in the first or 8 meV in the second, and that gain is counted. One that runs out of steps may have up to 50 meV left. The size correction (after Kumagai and Oba) uses a static permittivity of 10.6 to 13.8 by axis.", "Only its likeliest places were calculated, so a lower one may have been missed. Only the nearest neighbours are listed, so longer bonds may be left out. HSE06 often makes so wide a gap too narrow, by a few tenths of an eV or, in the widest, by over 2 eV, so levels may lie further from one edge or both than is given, and one just inside the true gap may be missed. The edges' error also passes into the formation energies of charged states, and of those with a shallow or localised carrier.", "The remaining notes are on the crystal's structure and ground state.", "The gap in r²SCAN is typically 20 to 30% too narrow, by our tests."], "values": {"host_band_gap_eV": 5.27, "stable_charges": [1, -1], "transition_levels": [{"charges": "+1/-1", "above_valence_band_eV": 3.08, "below_conduction_band_eV": 2.19}], "formation_energy_with_fermi_level_at_valence_band_top_eV": {"+1": -1.49, "-1": 4.68}, "formation_energy_with_fermi_level_in_mid_gap_eV": 1.15, "growth_for_these_energies": {"favours_the_defect": "most", "chemical_potentials_from_elements_at_0_K_eV": {"H": -0.71}, "in_equilibrium_with": ["H₂ gas at 1000 K and 1 bar"]}}, "structure": {"cell": {"a": 6.873, "b": 6.718, "c": 9.626, "beta": 106.22}, "sites": [["Ba", "2a", 0.0003, 0.0947, 0.0009], ["Si", "2a", 0.1103, 0.3759, 0.3648], ["Si", "2a", 0.2932, 0.3655, 0.6798], ["Si", "2a", 0.4202, 0.0269, 0.3442], ["Si", "2a", 0.476, 0.3713, 0.9851], ["Si", "2a", 0.603, 0.0276, 0.6563], ["Si", "2a", 0.6635, 0.3814, 0.2888], ["Si", "2a", 0.8508, 0.3939, 0.5996], ["N", "2a", 0.0718, 0.3885, 0.5407], ["N", "2a", 0.2154, 0.159, 0.3417], ["N", "2a", 0.2559, 0.4156, 0.8487], ["N", "2a", 0.3913, 0.1324, 0.6963], ["N", "2a", 0.4616, 0.4629, 0.1487], ["N", "2a", 0.5137, 0.1171, 0.0003], ["N", "2a", 0.6379, 0.1307, 0.307], ["N", "2a", 0.6744, 0.4996, 0.9486], ["N", "2a", 0.8009, 0.1678, 0.6546], ["N", "2a", 0.881, 0.4223, 0.2352]], "relaxed_in": "r²SCAN", "starting_structure": "a calculated one from the Materials Project"}, "ground_state": {"method": "r²SCAN", "program": "our DFT code", "energy_above_hull_meV_per_atom": 0, "magnetic_order": "none"}, "notes_on_the_results": {"notes": ["Aligned by the mean electrostatic potential, HSE06's valence-band top lies 0.64 eV below r²SCAN's, and its conduction-band bottom 0.17 eV above r²SCAN's, whose gap is 4.46 eV with the supercell's settings. Unless it is said below, a deep level stays put while those edges move, so its depth changes by that edge's shift.", "The level (+1/−1) takes more than one electron at once (negative U), and there the charge 0 lies 1.13 eV higher.", "At a charge of +1, it has 1 N at 1.05 Å. At a charge of −1, it has 2 Si at 1.64 to 1.73 Å.", "With the Fermi level at the valence-band top, the formation energy is 2.73 eV at a charge of 0. By these runs that charge is never stable.", "H₂ is taken as no richer than at 1000 K and 1 bar, and all else is at 0 K. With the Fermi level less than 1.49 eV above the valence-band top, or less than 0.60 eV below the conduction-band bottom, its energy is below zero, so it would form until it had pushed the Fermi level back."]}, "run_times": {"this_property": ["Our DFT code, r²SCAN single point (36 atoms, 24 k-points): 26 s on 4 vCPUs (AMD EPYC).", "Our DFT code, HSE06 single point with band energies (36 atoms, 12 k-points, bands at 1 k-point): 98 s on 16 vCPUs (AMD EPYC).", "Our DFT code, r²SCAN single point with band energies (36 atoms, 48 k-points, bands at 4 k-points): 15 s on 16 vCPUs (AMD EPYC).", "Our DFT code, r²SCAN DFPT Γ-point phonons, permittivity and Born charges with their ground state (36 atoms, 24 k-points, further k-points of its own for the field's response): 1.8 min on 16 vCPUs (AMD EPYC).", "pydefect, finite-size charge corrections, 11 runs: 2 to 3 s each on 4 vCPUs (AMD EPYC), summing to 31 s.", "Its runs, timed or not, include those on the perfect crystal, and any on an element, but not those behind its hull of competing phases."]}}